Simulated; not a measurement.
{"material": "amorphous Ta₀.₇Al₀.₃O₁.₈₉N₀.₂₁ on 4H-SiC", "family": "amorphous insulators on GaN and silicon carbide", "design": {"channel": "4H-SiC", "host": "Ta", "guest": "Al", "share": 0.3, "nitrogen": 0.1}, "what": "one periodic stack of amorphous Ta₀.₇Al₀.₃O₁.₈₉N₀.₂₁ and 4H-SiC(0001), with two interfaces", "formula": "Al9Ta21C120H24N8O66Si120", "method": "Quenched from the melt with the learned potential PET-MAD, and partly relaxed in r²SCAN with the channel's inner planes held. The barriers use this stack's line-up, HSE06 edges for the channel, and dielectric-dependent PBE0 edges for the vibrating glass. The channel is two mirrored halves, whose backs are capped with hydrogen and face each other across a gap.", "check_against_measurements": {"summary": "Barriers for holes were compared with 18 photoemission values from three groups, mostly of simple oxides on GaN. A change of insulator within one group's values was 0.63 eV off, against 1.03 eV for predicting no change, but among the metal oxides alone it was hardly better than predicting no change. Barriers for electrons failed the same check (1.6 eV off, no better than no change), and oxynitrides, the interface's own dipole and the other properties are unchecked.", "properties": {"barrier for holes": {"bar": "missed, with an error in a change of 0.63 eV, where 0.5 was allowed and predicting no change gives 1.03", "least_change_taken_as_resolved": "0.65 eV"}}, "failed": {"barrier for electrons": "an error in a change of 1.63 eV, against a bar of 0.50 and 1.60 for predicting no change"}}, "known_limit": "Against 12 measured cases on GaN and SiC, ten of this method's conduction edges were within about 0.8 eV, as often high as low. MgO's was about 3 eV too low, and that of an oxide of Al and Ti 1.5 eV too high. So a change in the barrier for electrons between insulators was no better than predicting none.", "caveats": ["By our own rule, a cell is partly crystallised if its cations' strongest Bragg peak is over half a perfect crystal's. Glassy ones have 0.15 to 0.4 of it, and some lie between.", "The hybrid's gaps of these glasses can miss those of real films by about 2 eV either way. Silica's is 9.9 eV against a measured 8.9 (Afanas'ev and Stesmans, 2000), and MgO's barriers on GaN are 2.3 eV for holes and 0.1 for electrons, against a measured 1.2 and 2.8 (Supardan and colleagues, 2019)."], "quench_ps": 13.8, "partly_crystallised": false, "strongest_bragg_peak_of_the_cations": 0.371, "barriers_ev": {"electrons": 0.537, "holes": 1.586}, "r2scan_gap_at_one_k_point_ev": 2.552, "largest_force_left_ev_angstrom": 0.028, "structure_from_learned_potential": {"lattice_angstrom": [[9.228, 5.328, 0.0], [-9.228, 5.328, 0.0], [0.0, 0.0, 43.124]], "sites_fractional": [["Si", 0.0015, 0.507, 0.6344], ["Si", 0.1676, 0.8414, 0.6372], ["Si", 0.998, 0.0033, 0.6357], ["Si", 0.1675, 0.3398, 0.6347], ["Si", 0.3345, 0.6692, 0.635], ["Si", 0.3362, 0.1697, 0.6354], ["Si", 0.4995, 0.5063, 0.6372], ["Si", 0.6671, 0.8351, 0.6341], ["Si", 0.5008, 0.9976, 0.6377], ["Si", 0.669, 0.338, 0.6344], ["Si", 0.832, 0.6677, 0.6362], ["Si", 0.8368, 0.1738, 0.635], ["C", 0.1687, 0.6738, 0.6218], ["C", 0.3361, 0.0034, 0.6218], ["C", 0.1683, 0.1705, 0.6219], ["C", 0.3346, 0.5031, 0.6207], ["C", 0.5005, 0.8346, 0.6206], ["C", 0.4998, 0.3383, 0.6214], ["C", 0.6667, 0.6677, 0.6208], ["C", 0.833, 0.0045, 0.6209], ["C", 0.6663, 0.1675, 0.6219], ["C", 0.8352, 0.5042, 0.6203], ["C", 0.9989, 0.8357, 0.6217], ["C", 0.0021, 0.3398, 0.6201], ["Si", 0.1671, 0.6683, 0.5774], ["Si", 0.334, 0.0005, 0.5776], ["Si", 0.1671, 0.1673, 0.5774], ["Si", 0.3339, 0.5004, 0.577], ["Si", 0.4999, 0.8336, 0.5771], ["Si", 0.4996, 0.3344, 0.5774], ["Si", 0.6664, 0.6662, 0.5772], ["Si", 0.8331, 0.0007, 0.5771], ["Si", 0.6661, 0.1662, 0.5776], ["Si", 0.8337, 0.5009, 0.5768], ["Si", 0.9997, 0.8335, 0.5776], ["Si", 0.0003, 0.3345, 0.5767], ["C", 0.1667, 0.5, 0.5626], ["C", 0.3333, 0.8333, 0.5626], ["C", 0.1667, 1.0, 0.5626], ["C", 0.3333, 0.3333, 0.5626], ["C", 0.5, 0.6667, 0.5626], ["C", 0.5, 0.1667, 0.5626], ["C", 0.6667, 0.5, 0.5626], ["C", 0.8333, 0.8333, 0.5626], ["C", 0.6667, 1.0, 0.5626], ["C", 0.8333, 0.3333, 0.5626], ["C", 0.0, 0.6667, 0.5626], ["C", 0.0, 0.1667, 0.5626], ["Si", 0.1667, 0.5, 0.5187], ["Si", 0.3333, 0.8333, 0.5187], ["Si", 0.1667, 1.0, 0.5187], ["Si", 0.3333, 0.3333, 0.5187], ["Si", 0.5, 0.6667, 0.5187], ["Si", 0.5, 0.1667, 0.5187], ["Si", 0.6667, 0.5, 0.5187], ["Si", 0.8333, 0.8333, 0.5187], ["Si", 0.6667, 1.0, 0.5187], ["Si", 0.8333, 0.3333, 0.5187], ["Si", 0.0, 0.6667, 0.5187], ["Si", 0.0, 0.1667, 0.5187], ["C", 0.1667, 0.6667, 0.5041], ["C", 0.3333, 0.0, 0.5041], ["C", 0.1667, 0.1667, 0.5041], ["C", 0.3333, 0.5, 0.5041], ["C", 0.5, 0.8333, 0.5041], ["C", 0.5, 0.3333, 0.5041], ["C", 0.6667, 0.6667, 0.5041], ["C", 0.8333, 0.0, 0.5041], ["C", 0.6667, 0.1667, 0.5041], ["C", 0.8333, 0.5, 0.5041], ["C", 0.0, 0.8333, 0.5041], ["C", 0.0, 0.3333, 0.5041], ["Si", 0.1667, 0.6667, 0.4603], ["Si", 0.3333, 0.0, 0.4603], ["Si", 0.1667, 0.1667, 0.4603], ["Si", 0.3333, 0.5, 0.4603], ["Si", 0.5, 0.8333, 0.4603], ["Si", 0.5, 0.3333, 0.4603], ["Si", 0.6667, 0.6667, 0.4603], ["Si", 0.8333, 0.0, 0.4603], ["Si", 0.6667, 0.1667, 0.4603], ["Si", 0.8333, 0.5, 0.4603], ["Si", 0.0, 0.8333, 0.4603], ["Si", 0.0, 0.3333, 0.4603], ["C", 1.0, 0.5, 0.4458], ["C", 0.1667, 0.8333, 0.4458], ["C", 0.0, 0.0, 0.4458], ["C", 0.1667, 0.3333, 0.4458], ["C", 0.3333, 0.6667, 0.4458], ["C", 0.3333, 0.1667, 0.4458], ["C", 0.5, 0.5, 0.4458], ["C", 0.6667, 0.8333, 0.4458], ["C", 0.5, 1.0, 0.4458], ["C", 0.6667, 0.3333, 0.4458], ["C", 0.8333, 0.6667, 0.4458], ["C", 0.8333, 0.1667, 0.4458], ["Si", 1.0, 0.5, 0.4019], ["Si", 0.1667, 0.8333, 0.4019], ["Si", 0.0, 0.0, 0.4019], ["Si", 0.1667, 0.3333, 0.4019], ["Si", 0.3333, 0.6667, 0.4019], ["Si", 0.3333, 0.1667, 0.4019], ["Si", 0.5, 0.5, 0.4019], ["Si", 0.6667, 0.8333, 0.4019], ["Si", 0.5, 1.0, 0.4019], ["Si", 0.6667, 0.3333, 0.4019], ["Si", 0.8333, 0.6667, 0.4019], ["Si", 0.8333, 0.1667, 0.4019], ["C", 0.1667, 0.6667, 0.3873], ["C", 0.3333, 0.0, 0.3873], ["C", 0.1667, 0.1667, 0.3873], ["C", 0.3333, 0.5, 0.3873], ["C", 0.5, 0.8333, 0.3873], ["C", 0.5, 0.3333, 0.3873], ["C", 0.6667, 0.6667, 0.3873], ["C", 0.8333, 0.0, 0.3873], ["C", 0.6667, 0.1667, 0.3873], ["C", 0.8333, 0.5, 0.3873], ["C", 0.0, 0.8333, 0.3873], ["C", 0.0, 0.3333, 0.3873], ["H", 0.1667, 0.6667, 0.3625], ["H", 0.3333, 0.0, 0.3625], ["H", 0.1667, 0.1667, 0.3625], ["H", 0.3333, 0.5, 0.3625], ["H", 0.5, 0.8333, 0.3625], ["H", 0.5, 0.3333, 0.3625], ["H", 0.6667, 0.6667, 0.3625], ["H", 0.8333, 0.0, 0.3625], ["H", 0.6667, 0.1667, 0.3625], ["H", 0.8333, 0.5, 0.3625], ["H", 0.0, 0.8333, 0.3625], ["H", 0.0, 0.3333, 0.3625], ["Si", 0.0007, 0.5025, 0.9983], ["Si", 0.1634, 0.8306, 0.9994], ["Si", 0.9953, 0.9961, 0.0004], ["Si", 0.1644, 0.3346, 0.9985], ["Si", 0.332, 0.6643, 0.9997], ["Si", 0.333, 0.1645, 0.001], ["Si", 0.5008, 0.4985, 0.0007], ["Si", 0.6669, 0.8345, 0.9995], ["Si", 0.4935, 0.996, 0.9996], ["Si", 0.6637, 0.332, 0.0004], ["Si", 0.8292, 0.6665, 0.0008], ["Si", 0.8304, 0.1679, 0.9999], ["C", 0.1654, 0.665, 0.0142], ["C", 0.3295, 0.9968, 0.0152], ["C", 0.1641, 0.1664, 0.0131], ["C", 0.3321, 0.4975, 0.0139], ["C", 0.4988, 0.8323, 0.0145], ["C", 0.4991, 0.3319, 0.0153], ["C", 0.6647, 0.6673, 0.0153], ["C", 0.8321, 0.002, 0.0146], ["C", 0.6622, 0.1648, 0.0141], ["C", 0.8322, 0.4995, 0.0138], ["C", 0.9974, 0.8312, 0.0149], ["C", 0.9985, 0.3348, 0.0137], ["Si", 0.1664, 0.6663, 0.058], ["Si", 0.3326, 0.999, 0.0585], ["Si", 0.166, 0.1668, 0.0578], ["Si", 0.333, 0.4995, 0.058], ["Si", 0.4998, 0.8331, 0.0581], ["Si", 0.5001, 0.333, 0.0587], ["Si", 0.6663, 0.6671, 0.0586], ["Si", 0.8329, 0.0004, 0.0583], ["Si", 0.6656, 0.1661, 0.0582], ["Si", 0.8336, 0.5001, 0.0581], ["Si", 0.9997, 0.8329, 0.0584], ["Si", 0.0001, 0.334, 0.0579], ["C", 0.1667, 0.5, 0.0729], ["C", 0.3333, 0.8333, 0.0729], ["C", 0.1667, 1.0, 0.0729], ["C", 0.3333, 0.3333, 0.0729], ["C", 0.5, 0.6667, 0.0729], ["C", 0.5, 0.1667, 0.0729], ["C", 0.6667, 0.5, 0.0729], ["C", 0.8333, 0.8333, 0.0729], ["C", 0.6667, 1.0, 0.0729], ["C", 0.8333, 0.3333, 0.0729], ["C", 0.0, 0.6667, 0.0729], ["C", 0.0, 0.1667, 0.0729], ["Si", 0.1667, 0.5, 0.1168], ["Si", 0.3333, 0.8333, 0.1168], ["Si", 0.1667, 1.0, 0.1168], ["Si", 0.3333, 0.3333, 0.1168], ["Si", 0.5, 0.6667, 0.1168], ["Si", 0.5, 0.1667, 0.1168], ["Si", 0.6667, 0.5, 0.1168], ["Si", 0.8333, 0.8333, 0.1168], ["Si", 0.6667, 1.0, 0.1168], ["Si", 0.8333, 0.3333, 0.1168], ["Si", 0.0, 0.6667, 0.1168], ["Si", 0.0, 0.1667, 0.1168], ["C", 0.1667, 0.6667, 0.1314], ["C", 0.3333, 0.0, 0.1314], ["C", 0.1667, 0.1667, 0.1314], ["C", 0.3333, 0.5, 0.1314], ["C", 0.5, 0.8333, 0.1314], ["C", 0.5, 0.3333, 0.1314], ["C", 0.6667, 0.6667, 0.1314], ["C", 0.8333, 0.0, 0.1314], ["C", 0.6667, 0.1667, 0.1314], ["C", 0.8333, 0.5, 0.1314], ["C", 0.0, 0.8333, 0.1314], ["C", 0.0, 0.3333, 0.1314], ["Si", 0.1667, 0.6667, 0.1752], ["Si", 0.3333, 0.0, 0.1752], ["Si", 0.1667, 0.1667, 0.1752], ["Si", 0.3333, 0.5, 0.1752], ["Si", 0.5, 0.8333, 0.1752], ["Si", 0.5, 0.3333, 0.1752], ["Si", 0.6667, 0.6667, 0.1752], ["Si", 0.8333, 0.0, 0.1752], ["Si", 0.6667, 0.1667, 0.1752], ["Si", 0.8333, 0.5, 0.1752], ["Si", 0.0, 0.8333, 0.1752], ["Si", 0.0, 0.3333, 0.1752], ["C", 1.0, 0.5, 0.1896], ["C", 0.1667, 0.8333, 0.1896], ["C", 0.0, 0.0, 0.1896], ["C", 0.1667, 0.3333, 0.1896], ["C", 0.3333, 0.6667, 0.1896], ["C", 0.3333, 0.1667, 0.1896], ["C", 0.5, 0.5, 0.1896], ["C", 0.6667, 0.8333, 0.1896], ["C", 0.5, 1.0, 0.1896], ["C", 0.6667, 0.3333, 0.1896], ["C", 0.8333, 0.6667, 0.1896], ["C", 0.8333, 0.1667, 0.1896], ["Si", 1.0, 0.5, 0.2335], ["Si", 0.1667, 0.8333, 0.2335], ["Si", 0.0, 0.0, 0.2335], ["Si", 0.1667, 0.3333, 0.2335], ["Si", 0.3333, 0.6667, 0.2335], ["Si", 0.3333, 0.1667, 0.2335], ["Si", 0.5, 0.5, 0.2335], ["Si", 0.6667, 0.8333, 0.2335], ["Si", 0.5, 1.0, 0.2335], ["Si", 0.6667, 0.3333, 0.2335], ["Si", 0.8333, 0.6667, 0.2335], ["Si", 0.8333, 0.1667, 0.2335], ["C", 0.1667, 0.6667, 0.2482], ["C", 0.3333, 0.0, 0.2482], ["C", 0.1667, 0.1667, 0.2482], ["C", 0.3333, 0.5, 0.2482], ["C", 0.5, 0.8333, 0.2482], ["C", 0.5, 0.3333, 0.2482], ["C", 0.6667, 0.6667, 0.2482], ["C", 0.8333, 0.0, 0.2482], ["C", 0.6667, 0.1667, 0.2482], ["C", 0.8333, 0.5, 0.2482], ["C", 0.0, 0.8333, 0.2482], ["C", 0.0, 0.3333, 0.2482], ["H", 0.1667, 0.6667, 0.273], ["H", 0.3333, 0.0, 0.273], ["H", 0.1667, 0.1667, 0.273], ["H", 0.3333, 0.5, 0.273], ["H", 0.5, 0.8333, 0.273], ["H", 0.5, 0.3333, 0.273], ["H", 0.6667, 0.6667, 0.273], ["H", 0.8333, 0.0, 0.273], ["H", 0.6667, 0.1667, 0.273], ["H", 0.8333, 0.5, 0.273], ["H", 0.0, 0.8333, 0.273], ["H", 0.0, 0.3333, 0.273], ["O", 0.9703, 0.9706, 0.9631], ["O", 0.4454, 0.6722, 0.8577], ["Ta", 0.8227, 0.6739, 0.7699], ["O", 0.9995, 0.0602, 0.7762], ["O", 0.9978, 0.5114, 0.6733], ["O", 0.9039, 0.2669, 0.8381], ["O", 0.4805, 0.9779, 0.9616], ["O", 0.9561, 0.332, 0.9047], ["Ta", 0.7987, 0.2957, 0.9305], ["O", 0.3345, 0.3882, 0.7332], ["O", 0.5621, 0.3022, 0.7257], ["O", 0.676, 0.176, 0.9017], ["O", 0.3362, 0.1918, 0.7698], ["Ta", 0.3577, 0.5583, 0.7078], ["O", 0.4214, 0.1188, 0.9014], ["O", 0.6699, 0.8226, 0.672], ["O", 0.1708, 0.8611, 0.6747], ["O", 0.1491, 0.0553, 0.915], ["N", 0.6694, 0.8385, 0.9595], ["O", 0.3718, 0.5156, 0.9102], ["O", 0.8649, 0.3947, 0.7204], ["O", 0.2643, 0.9487, 0.7956], ["O", 0.6687, 0.3389, 0.9614], ["Ta", 0.0073, 0.3435, 0.7004], ["Al", 0.3942, 0.0413, 0.7672], ["O", 0.6982, 0.7473, 0.7799], ["O", 0.5647, 0.2062, 0.7764], ["N", 0.7222, 0.4802, 0.7872], ["O", 0.9588, 0.7641, 0.8028], ["O", 0.7172, 0.9805, 0.799], ["Ta", 0.0575, 0.686, 0.927], ["O", 0.3529, 0.1749, 0.6751], ["O", 0.1832, 0.7449, 0.8451], ["Al", 0.4966, 0.8269, 0.9471], ["O", 0.3602, 0.3983, 0.8488], ["O", 0.3417, 0.6681, 0.9619], ["O", 0.1405, 0.2807, 0.8893], ["O", 0.865, 0.203, 0.6725], ["Al", 0.9774, 0.0177, 0.7118], ["O", 0.3379, 0.657, 0.6726], ["O", 0.8284, 0.861, 0.7257], ["O", 0.3426, 0.1563, 0.9638], ["N", 0.8213, 0.6563, 0.6768], ["Ta", 0.5108, 0.5423, 0.8739], ["Ta", 0.9049, 0.1321, 0.8047], ["O", 0.1494, 0.9991, 0.8556], ["Ta", 0.9969, 0.4353, 0.8616], ["O", 0.8909, 0.5169, 0.8486], ["O", 0.016, 0.1978, 0.7248], ["O", 0.3643, 0.9865, 0.7265], ["O", 0.1609, 0.3478, 0.9603], ["O", 0.4536, 0.9594, 0.8572], ["Al", 0.2519, 0.009, 0.7001], ["O", 0.9316, 0.6638, 0.736], ["N", 0.4956, 0.5063, 0.679], ["N", 0.1508, 0.5836, 0.899], ["O", 0.6666, 0.3507, 0.6717], ["Ta", 0.8295, 0.8441, 0.9337], ["O", 0.6049, 0.2755, 0.8446], ["O", 0.4827, 0.9327, 0.7678], ["O", 0.2292, 0.8402, 0.9041], ["O", 0.953, 0.7724, 0.9125], ["O", 0.5185, 0.4881, 0.9633], ["Ta", 0.1773, 0.2183, 0.7584], ["O", 0.8571, 0.251, 0.7755], ["Ta", 0.0534, 0.0839, 0.8797], ["O", 0.6702, 0.084, 0.726], ["O", 0.6711, 0.6652, 0.9107], ["Ta", 0.1324, 0.864, 0.826], ["Al", 0.7138, 0.4491, 0.8322], ["O", 0.3951, 0.6707, 0.7959], ["Ta", 0.6969, 0.7031, 0.7012], ["N", 0.4965, 0.7431, 0.7279], ["Al", 0.5436, 0.1406, 0.8714], ["Ta", 0.2875, 0.0173, 0.9305], ["Ta", 0.722, 0.2459, 0.7486], ["Al", 0.9007, 0.5656, 0.7008], ["O", 0.0034, 0.5097, 0.9597], ["O", 0.8153, 0.6652, 0.9625], ["O", 0.6421, 0.5653, 0.7364], ["Ta", 0.652, 0.496, 0.9326], ["O", 0.9953, 0.0118, 0.6726], ["O", 0.4745, 0.8268, 0.9081], ["O", 0.6589, 0.57, 0.8476], ["O", 0.1654, 0.5026, 0.722], ["O", 0.4959, 0.9761, 0.6748], ["Al", 0.4968, 0.9325, 0.7147], ["Ta", 0.3508, 0.7766, 0.8749], ["O", 0.9615, 0.0663, 0.8406], ["O", 0.1628, 0.3598, 0.6729], ["Ta", 0.1833, 0.4343, 0.9199], ["O", 0.1464, 0.0506, 0.725], ["N", 0.1583, 0.8261, 0.96], ["Ta", 0.5557, 0.8089, 0.775], ["O", 0.8237, 0.1837, 0.962], ["O", 0.455, 0.4655, 0.7912], ["O", 0.5303, 0.3966, 0.9007], ["Al", 0.5143, 0.3406, 0.6898], ["O", 0.8265, 0.4889, 0.9171], ["Ta", 0.3039, 0.4763, 0.815], ["O", 0.8747, 0.9827, 0.9016], ["O", 0.1646, 0.5032, 0.8383], ["N", 0.1524, 0.3237, 0.7918], ["Ta", 0.532, 0.3841, 0.7648]]}, "structure_after_r2scan": {"lattice_angstrom": [[9.228, 5.328, 0.0], [-9.228, 5.328, 0.0], [0.0, 0.0, 43.124]], "sites_fractional": [["Si", 0.0012, 0.5031, 0.6343], ["Si", 0.1682, 0.8389, 0.6369], ["Si", 0.9983, 0.0007, 0.6359], ["Si", 0.1678, 0.3374, 0.6344], ["Si", 0.3346, 0.6668, 0.635], ["Si", 0.3368, 0.1662, 0.6355], ["Si", 0.4994, 0.5036, 0.6369], ["Si", 0.6675, 0.8329, 0.6343], ["Si", 0.5011, 0.9957, 0.6372], ["Si", 0.6721, 0.3387, 0.6349], ["Si", 0.8327, 0.6669, 0.6354], ["Si", 0.8374, 0.1705, 0.6349], ["C", 0.1686, 0.6707, 0.622], ["C", 0.3367, 0.0013, 0.6214], ["C", 0.1691, 0.1683, 0.6222], ["C", 0.3347, 0.5011, 0.6205], ["C", 0.5009, 0.8327, 0.6207], ["C", 0.5013, 0.3359, 0.6219], ["C", 0.6663, 0.6661, 0.6205], ["C", 0.8332, 0.0019, 0.6208], ["C", 0.6672, 0.1674, 0.6224], ["C", 0.8361, 0.5028, 0.62], ["C", 0.0001, 0.8346, 0.6214], ["C", 0.0021, 0.3368, 0.6199], ["Si", 0.167, 0.6677, 0.5775], ["Si", 0.334, 0.0001, 0.5775], ["Si", 0.1672, 0.1668, 0.5775], ["Si", 0.3341, 0.5003, 0.577], ["Si", 0.5, 0.8332, 0.5771], ["Si", 0.5, 0.3339, 0.5774], ["Si", 0.6662, 0.666, 0.577], ["Si", 0.833, 0.0001, 0.5771], ["Si", 0.6663, 0.1663, 0.5777], ["Si", 0.8339, 0.5006, 0.5767], ["Si", 0.9998, 0.8333, 0.5775], ["Si", 0.0003, 0.334, 0.5766], ["C", 0.1667, 0.5, 0.5626], ["C", 0.3333, 0.8333, 0.5626], ["C", 0.1667, 1.0, 0.5626], ["C", 0.3333, 0.3333, 0.5626], ["C", 0.5, 0.6667, 0.5626], ["C", 0.5, 0.1667, 0.5626], ["C", 0.6667, 0.5, 0.5626], ["C", 0.8333, 0.8333, 0.5626], ["C", 0.6667, 1.0, 0.5626], ["C", 0.8333, 0.3333, 0.5626], ["C", 0.0, 0.6667, 0.5626], ["C", 0.0, 0.1667, 0.5626], ["Si", 0.1667, 0.5, 0.5187], ["Si", 0.3333, 0.8333, 0.5187], ["Si", 0.1667, 1.0, 0.5187], ["Si", 0.3333, 0.3333, 0.5187], ["Si", 0.5, 0.6667, 0.5187], ["Si", 0.5, 0.1667, 0.5187], ["Si", 0.6667, 0.5, 0.5187], ["Si", 0.8333, 0.8333, 0.5187], ["Si", 0.6667, 1.0, 0.5187], ["Si", 0.8333, 0.3333, 0.5187], ["Si", 0.0, 0.6667, 0.5187], ["Si", 0.0, 0.1667, 0.5187], ["C", 0.1667, 0.6667, 0.5041], ["C", 0.3333, 0.0, 0.5041], ["C", 0.1667, 0.1667, 0.5041], ["C", 0.3333, 0.5, 0.5041], ["C", 0.5, 0.8333, 0.5041], ["C", 0.5, 0.3333, 0.5041], ["C", 0.6667, 0.6667, 0.5041], ["C", 0.8333, 0.0, 0.5041], ["C", 0.6667, 0.1667, 0.5041], ["C", 0.8333, 0.5, 0.5041], ["C", 0.0, 0.8333, 0.5041], ["C", 0.0, 0.3333, 0.5041], ["Si", 0.1667, 0.6667, 0.4603], ["Si", 0.3333, 0.0, 0.4603], ["Si", 0.1667, 0.1667, 0.4603], ["Si", 0.3333, 0.5, 0.4603], ["Si", 0.5, 0.8333, 0.4603], ["Si", 0.5, 0.3333, 0.4603], ["Si", 0.6667, 0.6667, 0.4603], ["Si", 0.8333, 0.0, 0.4603], ["Si", 0.6667, 0.1667, 0.4603], ["Si", 0.8333, 0.5, 0.4603], ["Si", 0.0, 0.8333, 0.4603], ["Si", 0.0, 0.3333, 0.4603], ["C", 1.0, 0.5, 0.4458], ["C", 0.1667, 0.8333, 0.4458], ["C", 0.0, 0.0, 0.4458], ["C", 0.1667, 0.3333, 0.4458], ["C", 0.3333, 0.6667, 0.4458], ["C", 0.3333, 0.1667, 0.4458], ["C", 0.5, 0.5, 0.4458], ["C", 0.6667, 0.8333, 0.4458], ["C", 0.5, 1.0, 0.4458], ["C", 0.6667, 0.3333, 0.4458], ["C", 0.8333, 0.6667, 0.4458], ["C", 0.8333, 0.1667, 0.4458], ["Si", 1.0, 0.5, 0.4019], ["Si", 0.1667, 0.8333, 0.4019], ["Si", 0.0, 0.0, 0.4019], ["Si", 0.1667, 0.3333, 0.4019], ["Si", 0.3333, 0.6667, 0.4019], ["Si", 0.3333, 0.1667, 0.4019], ["Si", 0.5, 0.5, 0.4019], ["Si", 0.6667, 0.8333, 0.4019], ["Si", 0.5, 1.0, 0.4019], ["Si", 0.6667, 0.3333, 0.4019], ["Si", 0.8333, 0.6667, 0.4019], ["Si", 0.8333, 0.1667, 0.4019], ["C", 0.1667, 0.6667, 0.3873], ["C", 0.3333, 0.0, 0.3873], ["C", 0.1667, 0.1667, 0.3873], ["C", 0.3333, 0.5, 0.3873], ["C", 0.5, 0.8333, 0.3873], ["C", 0.5, 0.3333, 0.3873], ["C", 0.6667, 0.6667, 0.3873], ["C", 0.8333, 0.0, 0.3873], ["C", 0.6667, 0.1667, 0.3873], ["C", 0.8333, 0.5, 0.3873], ["C", 0.0, 0.8333, 0.3873], ["C", 0.0, 0.3333, 0.3873], ["H", 0.1667, 0.6667, 0.3625], ["H", 0.3333, 0.0, 0.3625], ["H", 0.1667, 0.1667, 0.3625], ["H", 0.3333, 0.5, 0.3625], ["H", 0.5, 0.8333, 0.3625], ["H", 0.5, 0.3333, 0.3625], ["H", 0.6667, 0.6667, 0.3625], ["H", 0.8333, 0.0, 0.3625], ["H", 0.6667, 0.1667, 0.3625], ["H", 0.8333, 0.5, 0.3625], ["H", 0.0, 0.8333, 0.3625], ["H", 0.0, 0.3333, 0.3625], ["Si", 0.001, 0.5013, 0.9987], ["Si", 0.1635, 0.8293, 0.9994], ["Si", 0.9959, 0.9951, 0.0005], ["Si", 0.1648, 0.3334, 0.9985], ["Si", 0.3326, 0.6635, 0.9998], ["Si", 0.333, 0.1631, 0.0008], ["Si", 0.5006, 0.4968, 0.0008], ["Si", 0.6677, 0.8334, 0.9998], ["Si", 0.4939, 0.9953, 0.9997], ["Si", 0.6641, 0.3305, 0.0007], ["Si", 0.8293, 0.6652, 0.0011], ["Si", 0.8312, 0.1669, 0.0003], ["C", 0.166, 0.6642, 0.0143], ["C", 0.3299, 0.9961, 0.015], ["C", 0.1646, 0.1654, 0.0129], ["C", 0.3325, 0.4966, 0.0138], ["C", 0.4995, 0.8318, 0.0145], ["C", 0.4988, 0.3302, 0.0152], ["C", 0.6646, 0.6658, 0.0153], ["C", 0.8329, 0.0012, 0.0146], ["C", 0.6626, 0.1636, 0.0141], ["C", 0.8324, 0.4986, 0.0139], ["C", 0.9977, 0.8303, 0.0149], ["C", 0.9991, 0.3337, 0.0138], ["Si", 0.1665, 0.6662, 0.058], ["Si", 0.3326, 0.9988, 0.0584], ["Si", 0.166, 0.1666, 0.0577], ["Si", 0.333, 0.4993, 0.058], ["Si", 0.5, 0.8331, 0.0582], ["Si", 0.4999, 0.3326, 0.0586], ["Si", 0.6661, 0.6668, 0.0586], ["Si", 0.8331, 0.0002, 0.0583], ["Si", 0.6655, 0.1658, 0.0582], ["Si", 0.8335, 0.4999, 0.0581], ["Si", 0.9997, 0.8326, 0.0584], ["Si", 0.0002, 0.3337, 0.0579], ["C", 0.1667, 0.5, 0.0729], ["C", 0.3333, 0.8333, 0.0729], ["C", 0.1667, 1.0, 0.0729], ["C", 0.3333, 0.3333, 0.0729], ["C", 0.5, 0.6667, 0.0729], ["C", 0.5, 0.1667, 0.0729], ["C", 0.6667, 0.5, 0.0729], ["C", 0.8333, 0.8333, 0.0729], ["C", 0.6667, 1.0, 0.0729], ["C", 0.8333, 0.3333, 0.0729], ["C", 0.0, 0.6667, 0.0729], ["C", 0.0, 0.1667, 0.0729], ["Si", 0.1667, 0.5, 0.1168], ["Si", 0.3333, 0.8333, 0.1168], ["Si", 0.1667, 1.0, 0.1168], ["Si", 0.3333, 0.3333, 0.1168], ["Si", 0.5, 0.6667, 0.1168], ["Si", 0.5, 0.1667, 0.1168], ["Si", 0.6667, 0.5, 0.1168], ["Si", 0.8333, 0.8333, 0.1168], ["Si", 0.6667, 1.0, 0.1168], ["Si", 0.8333, 0.3333, 0.1168], ["Si", 0.0, 0.6667, 0.1168], ["Si", 0.0, 0.1667, 0.1168], ["C", 0.1667, 0.6667, 0.1314], ["C", 0.3333, 0.0, 0.1314], ["C", 0.1667, 0.1667, 0.1314], ["C", 0.3333, 0.5, 0.1314], ["C", 0.5, 0.8333, 0.1314], ["C", 0.5, 0.3333, 0.1314], ["C", 0.6667, 0.6667, 0.1314], ["C", 0.8333, 0.0, 0.1314], ["C", 0.6667, 0.1667, 0.1314], ["C", 0.8333, 0.5, 0.1314], ["C", 0.0, 0.8333, 0.1314], ["C", 0.0, 0.3333, 0.1314], ["Si", 0.1667, 0.6667, 0.1752], ["Si", 0.3333, 0.0, 0.1752], ["Si", 0.1667, 0.1667, 0.1752], ["Si", 0.3333, 0.5, 0.1752], ["Si", 0.5, 0.8333, 0.1752], ["Si", 0.5, 0.3333, 0.1752], ["Si", 0.6667, 0.6667, 0.1752], ["Si", 0.8333, 0.0, 0.1752], ["Si", 0.6667, 0.1667, 0.1752], ["Si", 0.8333, 0.5, 0.1752], ["Si", 0.0, 0.8333, 0.1752], ["Si", 0.0, 0.3333, 0.1752], ["C", 1.0, 0.5, 0.1896], ["C", 0.1667, 0.8333, 0.1896], ["C", 0.0, 0.0, 0.1896], ["C", 0.1667, 0.3333, 0.1896], ["C", 0.3333, 0.6667, 0.1896], ["C", 0.3333, 0.1667, 0.1896], ["C", 0.5, 0.5, 0.1896], ["C", 0.6667, 0.8333, 0.1896], ["C", 0.5, 1.0, 0.1896], ["C", 0.6667, 0.3333, 0.1896], ["C", 0.8333, 0.6667, 0.1896], ["C", 0.8333, 0.1667, 0.1896], ["Si", 1.0, 0.5, 0.2335], ["Si", 0.1667, 0.8333, 0.2335], ["Si", 0.0, 0.0, 0.2335], ["Si", 0.1667, 0.3333, 0.2335], ["Si", 0.3333, 0.6667, 0.2335], ["Si", 0.3333, 0.1667, 0.2335], ["Si", 0.5, 0.5, 0.2335], ["Si", 0.6667, 0.8333, 0.2335], ["Si", 0.5, 1.0, 0.2335], ["Si", 0.6667, 0.3333, 0.2335], ["Si", 0.8333, 0.6667, 0.2335], ["Si", 0.8333, 0.1667, 0.2335], ["C", 0.1667, 0.6667, 0.2482], ["C", 0.3333, 0.0, 0.2482], ["C", 0.1667, 0.1667, 0.2482], ["C", 0.3333, 0.5, 0.2482], ["C", 0.5, 0.8333, 0.2482], ["C", 0.5, 0.3333, 0.2482], ["C", 0.6667, 0.6667, 0.2482], ["C", 0.8333, 0.0, 0.2482], ["C", 0.6667, 0.1667, 0.2482], ["C", 0.8333, 0.5, 0.2482], ["C", 0.0, 0.8333, 0.2482], ["C", 0.0, 0.3333, 0.2482], ["H", 0.1667, 0.6667, 0.273], ["H", 0.3333, 0.0, 0.273], ["H", 0.1667, 0.1667, 0.273], ["H", 0.3333, 0.5, 0.273], ["H", 0.5, 0.8333, 0.273], ["H", 0.5, 0.3333, 0.273], ["H", 0.6667, 0.6667, 0.273], ["H", 0.8333, 0.0, 0.273], ["H", 0.6667, 0.1667, 0.273], ["H", 0.8333, 0.5, 0.273], ["H", 0.0, 0.8333, 0.273], ["H", 0.0, 0.3333, 0.273], ["O", 0.9718, 0.9682, 0.9629], ["O", 0.4521, 0.6662, 0.858], ["Ta", 0.8242, 0.6614, 0.7683], ["O", 0.9992, 0.0457, 0.774], ["O", 0.9896, 0.4977, 0.673], ["O", 0.9091, 0.2534, 0.8376], ["O", 0.4807, 0.9765, 0.9614], ["O", 0.9568, 0.3227, 0.9046], ["Ta", 0.8024, 0.2934, 0.9307], ["O", 0.327, 0.3743, 0.7316], ["O", 0.5578, 0.2837, 0.725], ["O", 0.6776, 0.1742, 0.9021], ["O", 0.3381, 0.176, 0.7683], ["Ta", 0.3551, 0.5498, 0.7074], ["O", 0.4222, 0.112, 0.9008], ["O", 0.6683, 0.8176, 0.6723], ["O", 0.1745, 0.8588, 0.6742], ["O", 0.1535, 0.0508, 0.9148], ["N", 0.6716, 0.8369, 0.9596], ["O", 0.3728, 0.501, 0.9095], ["O", 0.856, 0.3696, 0.7201], ["O", 0.2624, 0.9401, 0.7963], ["O", 0.6698, 0.336, 0.9615], ["Ta", 0.0074, 0.333, 0.7006], ["Al", 0.3938, 0.0267, 0.7679], ["O", 0.6958, 0.7293, 0.7787], ["O", 0.5661, 0.1922, 0.7764], ["N", 0.7232, 0.4675, 0.7865], ["O", 0.9612, 0.7454, 0.801], ["O", 0.7217, 0.9648, 0.7985], ["Ta", 0.061, 0.6801, 0.927], ["O", 0.3578, 0.1695, 0.6751], ["O", 0.1888, 0.7346, 0.8453], ["Al", 0.4988, 0.8256, 0.9474], ["O", 0.3681, 0.3908, 0.8491], ["O", 0.3449, 0.6688, 0.9621], ["O", 0.1376, 0.2696, 0.8872], ["O", 0.8646, 0.1937, 0.6724], ["Al", 0.9802, 0.0065, 0.7121], ["O", 0.3385, 0.6537, 0.6728], ["O", 0.8319, 0.8479, 0.726], ["O", 0.3431, 0.1539, 0.9634], ["N", 0.8182, 0.6524, 0.6755], ["Ta", 0.5202, 0.5398, 0.874], ["Ta", 0.9112, 0.1158, 0.8044], ["O", 0.1457, 0.9807, 0.8559], ["Ta", 0.9986, 0.4211, 0.861], ["O", 0.8949, 0.5044, 0.8473], ["O", 0.0172, 0.187, 0.7242], ["O", 0.3666, 0.9701, 0.727], ["O", 0.1617, 0.3442, 0.9603], ["O", 0.4595, 0.9525, 0.8573], ["Al", 0.2599, 0.0014, 0.7002], ["O", 0.9119, 0.632, 0.733], ["N", 0.4947, 0.5003, 0.6786], ["N", 0.1552, 0.5738, 0.899], ["O", 0.6784, 0.3635, 0.6728], ["Ta", 0.8288, 0.8393, 0.9344], ["O", 0.6081, 0.2666, 0.8442], ["O", 0.4779, 0.9169, 0.7717], ["O", 0.2357, 0.8338, 0.9046], ["O", 0.9579, 0.7676, 0.9127], ["O", 0.5191, 0.4861, 0.9633], ["Ta", 0.1821, 0.2072, 0.7582], ["O", 0.8598, 0.2352, 0.7752], ["Ta", 0.0537, 0.0703, 0.8797], ["O", 0.6682, 0.0583, 0.7272], ["O", 0.673, 0.6608, 0.9105], ["Ta", 0.1306, 0.8476, 0.826], ["Al", 0.7173, 0.4397, 0.8317], ["O", 0.399, 0.6528, 0.7959], ["Ta", 0.6968, 0.6955, 0.7005], ["N", 0.4946, 0.7346, 0.7277], ["Al", 0.546, 0.1335, 0.8714], ["Ta", 0.2925, 0.0125, 0.9309], ["Ta", 0.7208, 0.2233, 0.7491], ["Al", 0.8659, 0.5263, 0.6977], ["O", 0.0021, 0.5071, 0.96], ["O", 0.8149, 0.6641, 0.9625], ["O", 0.6357, 0.5485, 0.7349], ["Ta", 0.6534, 0.491, 0.9334], ["O", 0.9921, 0.0038, 0.6727], ["O", 0.4812, 0.8211, 0.9082], ["O", 0.6645, 0.5619, 0.847], ["O", 0.164, 0.4951, 0.7218], ["O", 0.4969, 0.9749, 0.6744], ["Al", 0.4966, 0.9176, 0.7128], ["Ta", 0.3562, 0.7707, 0.8753], ["O", 0.9605, 0.0459, 0.8399], ["O", 0.1641, 0.3565, 0.6726], ["Ta", 0.1845, 0.4221, 0.9189], ["O", 0.1502, 0.0396, 0.7244], ["N", 0.1589, 0.8228, 0.9598], ["Ta", 0.5564, 0.7981, 0.7753], ["O", 0.8248, 0.1807, 0.9622], ["O", 0.4483, 0.4408, 0.79], ["O", 0.5373, 0.3921, 0.9008], ["Al", 0.5132, 0.3364, 0.6903], ["O", 0.8302, 0.4858, 0.9174], ["Ta", 0.3066, 0.4614, 0.8156], ["O", 0.8741, 0.9728, 0.9012], ["O", 0.1674, 0.4906, 0.8378], ["N", 0.1516, 0.3011, 0.7934], ["Ta", 0.536, 0.3704, 0.7641]]}, "definitions": "The barrier for holes is the channel's valence edge less the insulator's, and that for electrons is the insulator's conduction edge less the channel's. By our own rule, the glass's valence edge passes over one filled level for every 20 anions, which in oxides usually puts it 0.2 to 0.7 eV under the highest, and with nitrogen can put it further. Its conduction edge passes over up to as many empty levels that are spread over fewer than ten atoms.", "run_times": ["r²SCAN and HSE06 on the channel's crystal (8 atoms): 8 s on 16 vCPUs (Intel Xeon).", "melt, quench and vibrations of the glass with PET-MAD, 6 runs (102 atoms): 2,187 to 3,170 s each on 4 vCPUs (AMD EPYC).", "r²SCAN relaxation of the glass in the DFT code, 6 runs (102 atoms): 123 to 400 s each on 16 vCPUs (AMD EPYC, Intel Xeon).", "levels of the glass in the DFT code, once with HSE06 and twice with dielectric-dependent PBE0, 6 runs (102 atoms): 228 to 389 s each on 16 vCPUs (AMD EPYC, Intel Xeon).", "melt and quench of the insulator on the channel with PET-MAD, 10 runs (272 atoms): 1,093 to 1,656 s each on 16 vCPUs (AMD EPYC, Intel Xeon).", "r²SCAN relaxation of the stack in the DFT code, 10 runs (368 atoms): 179 to 360 s each on 16 vCPUs (AMD EPYC, Intel Xeon)."]}